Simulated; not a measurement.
{"formula": "As2Te3", "space_group": "C2/m", "property": "a dopant's or impurity's charge states, levels and formation energy", "of": {"defect": "Rh on As's site", "site": ["As", "4i", 0.2951, 0, 0.8586]}, "series": ["Guests on As's site in As2Te3 (C2/m)", "Rh on As's site in different crystals"], "results": {"r²SCAN+rVV10": {"method": {"name": "r²SCAN+rVV10 supercell at one k-point, searched from several starting structures in PBEsol, corrected for its size, and set against HSE06's band edges, with the energies of the states that are stable or nearly so from a larger supercell of 100 atoms at four k-points", "program": "VASP 6.6.1 for the supercells and the alignment of the band edges, and our DFT code for the host's permittivities, gap in HSE06 and competing phases, with our own scripts for the search, the relaxations and the size correction", "known_error": "As it's run here, against 33 measured levels of 4d and 5d metals on a site (21 in Si or Ge), this method was 0.18 eV off on average, or 14% of the gap (35% at worst), and mostly too high, where guessing mid-gap is 26% off. Any that it didn't find in the gap (5) count as at its edge. That passed our mark. For impurities of all sorts it missed our pass mark in Ge, since it lacked over a fifth of the levels and it often mistook the change from one guest to another: 29 levels were 24% of the gap off on average, and mostly too high. The tests of the method as it's run here weren't blind: the calculation, and our rules for which values count, were refined after results on those cases had been seen, though nothing was fitted to them. Formation energies were checked only for 8 interstitial 3d metals in Si, and were 0.43 eV (16%) from measured ones on average, and mostly too low.", "formation_energies": "They are VASP's, all raised by 0.01 eV, which is our DFT code's difference from it on single points at a charge of 0, each with its own elements. That is because VASP's PAW files here are lighter."}, "values": {"host_band_gap_in_HSE06_eV": 0.76, "stable_charges": [0], "further_charges_may_be_stable": true, "transition_levels": [], "formation_energy_with_fermi_level_at_valence_band_top_eV": {"0": 0.71}, "formation_energy_with_fermi_level_in_mid_gap_eV": null, "growth_for_these_energies": {"favours_the_defect": "most", "chemical_potentials_from_elements_at_0_K_eV": {"Rh": -1.93, "As": -0.02}, "in_equilibrium_with": ["elemental Te", "solid RhAs₃ from the Materials Project"]}}, "bader_charges": {"method": "Bader's partition of r²SCAN+rVV10's density in our DFT code, on VASP's structures and spins, in units of e. They are usually much smaller than formal charges.", "by_the_cell's_charge": {"0": {"guest": -0.1, "atom_that_it_replaces": 0.23, "nearest_neighbours": [{"element": "Te", "count": 6, "mean_charge": -0.05, "in_the_perfect_crystal": -0.12}]}}}, "second_code": {"method": "Our DFT code repeated the stable states in r²SCAN+rVV10 as single points on VASP's structures and spins, with its own PAW files and its own energies of the elements. It then searched each for a lower electronic state, with the spin free and the atoms held. The structures, the band edges, any change in a larger supercell and any hydrogen-like estimate are taken from the first calculation, so those aren't checked.", "search_by_charge": {"0": "It found no state more than 0.05 eV lower."}}}, "HSE06": {"method": {"name": "HSE06 supercell at one k-point, with the atoms relaxed from where r²SCAN+rVV10 left them after a search in PBEsol, and corrected for its size, with r²SCAN+rVV10's changes of energy in a larger supercell of 100 atoms at four k-points", "program": "Our DFT code, after the semilocal runs in VASP 6.6.1, with our own scripts for the search, the relaxations and the size correction", "known_error": "As it's run here, against 33 measured levels of 4d and 5d metals on a site (21 in Si or Ge), this method was 0.12 eV off on average, or 10% of the gap (32% at worst), and mostly too high, where guessing mid-gap is 26% off. Any that it didn't find in the gap (6) count as at its edge. That passed our mark. For impurities of all sorts it missed our pass mark in Ge, since it lacked over a fifth of the levels and it often mistook the change from one guest to another: 30 levels were 24% of the gap off on average, and mostly too high. The tests of the method as it's run here weren't blind: the calculation, and our rules for which values count, were refined after results on those cases had been seen, though nothing was fitted to them."}, "values": {"host_band_gap_eV": 0.73, "stable_charges": [0], "further_charges_may_be_stable": true, "transition_levels": []}}, "DD-RSH-CAM": {"method": {"name": "DD-RSH-CAM supercell at one k-point, with the atoms relaxed from where r²SCAN+rVV10 left them after a search in PBEsol, and corrected for its size, with r²SCAN+rVV10's changes of energy in a larger supercell of 100 atoms at four k-points", "program": "Our DFT code, after the semilocal runs in VASP 6.6.1, with our own scripts for the search, the relaxations and the size correction", "known_error": "As it's run here, against 31 measured levels of 4d and 5d metals on a site (21 in Si or Ge), this method was 0.17 eV off on average, or 13% of the gap (32% at worst), and mostly too high, where guessing mid-gap is 25% off. Any that it didn't find in the gap (6) count as at its edge. That passed our mark. It gave no value for 2 more. For impurities of all sorts it missed our pass mark in Ge, since it lacked over a fifth of the levels and it often mistook the change from one guest to another: 30 levels were 23% of the gap off on average, and mostly too high. The tests of the method as it's run here weren't blind: the calculation, and our rules for which values count, were refined after results on those cases had been seen, though nothing was fitted to them."}, "values": {"host_band_gap_eV": 0.6, "stable_charges": [0], "further_charges_may_be_stable": true, "transition_levels": []}}}, "explaining_quantities": {"about": "These are for the first supercell, and the charges that came out stable, except those whose energy is only an estimate. Each functional relaxes from the last one's structure, and stops once it's predicted to gain under 8 meV more (16 in r²SCAN, after its first step), so distances may be a few hundredths of an Å off its own minimum, or still the last one's. One k-point can split bonds that should be equal, by as much as 6% for a soft centre in a narrow gap, and so a splitting of that size doesn't show a real distortion. A guest's move off its site may be false too. Orbitals are Kohn–Sham ones at the supercell's one k-point, which misses the band edges, and count from that functional's own valence-band top with no correction for the cell's charge, so they aren't transition levels. The nearest atoms needn't all be bonded.", "host_band_edges_on_r²SCAN+rVV10's_structure_with_the_mean_potentials_aligned": {"r²SCAN+rVV10": {"valence_band_top_eV": 0.0, "conduction_band_bottom_eV": 0.52}, "HSE06": {"valence_band_top_eV": -0.15, "conduction_band_bottom_eV": 0.61}}, "host_static_permittivity_in_r²SCAN_principal_values": [21.2, 119.8, 139.8], "r²SCAN+rVV10": {"moments_and_shares": "within VASP's atomic spheres", "nearest_atoms_of_the_replaced_atom_Å": {"Te": [2.73, 2.83, 2.83, 2.92, 2.92, 3.0]}, "by_charge": {"0": {"nearest_atoms_Å": {"Te": [2.67, 2.71, 2.71, 2.72, 2.72]}, "guest_off_its_site_Å": 0.15, "largest_move_of_a_host_atom_Å": 0.4, "the_cell's_moment_μB": 0, "highest_filled_orbital": {"eV": -0.12, "percent_on_the_guest": 4}, "lowest_empty_orbital": {"eV": 0.68, "percent_on_the_guest": 2}}}}, "HSE06": {"moments_and_shares": "Hirshfeld's and Voronoi's, in our DFT code", "nearest_atoms_of_the_replaced_atom_Å": {"Te": [2.7, 2.82, 2.82, 2.91, 2.92, 2.99]}, "by_charge": {"0": {"is_settled": false, "nearest_atoms_Å": {"Te": [2.65, 2.69, 2.69, 2.7, 2.7]}, "guest_off_its_site_Å": 0.15, "largest_move_of_a_host_atom_Å": 0.44, "the_cell's_moment_μB": 0, "highest_filled_orbital": {"eV": -0.16, "percent_on_the_guest": 2}, "lowest_empty_orbital": {"eV": 0.96, "percent_on_the_guest": 1}}}}, "DD-RSH-CAM": {"moments_and_shares": "Hirshfeld's and Voronoi's, in our DFT code", "nearest_atoms_of_the_replaced_atom_Å": {"Te": [2.72, 2.82, 2.82, 2.93, 2.93, 2.99]}, "by_charge": {"0": {"is_settled": false, "nearest_atoms_Å": {"Te": [2.66, 2.7, 2.7, 2.71, 2.71]}, "guest_off_its_site_Å": 0.15, "largest_move_of_a_host_atom_Å": 0.46, "the_cell's_moment_μB": 0, "highest_filled_orbital": {"eV": -0.15, "percent_on_the_guest": 1}, "lowest_empty_orbital": {"eV": 0.83, "percent_on_the_guest": 1}}}}}, "structure": {"host": {"relaxed_in": "r²SCAN+rVV10", "relaxed_by": "our DFT code", "cell": {"a": 14.613, "b": 4.022, "c": 9.989, "beta": 94.73}, "sites": [["As", "4i", 0.1175, 0, 0.4386], ["As", "4i", 0.2951, 0, 0.8586], ["Te", "4i", 0.1283, 0, 0.9679], ["Te", "4i", 0.2785, 0, 0.3361], ["Te", "4i", 0.4653, 0, 0.7121]], "starting_structure": "a measured one from the Crystallography Open Database"}, "defect_in_r²SCAN+rVV10": {"supercell_vectors_Å": [[-0.856, 0.0, 9.952], [7.307, -10.054, 0.024], [7.307, 10.054, 0.024]], "the_16_nearest_atoms_from_the_guest_by_charge_Å": {"0": [["Te", 2.27, 0.01, -1.31], ["Te", -2.38, 0.01, 1.21], ["Te", -0.86, -1.91, -1.72], ["Te", -0.86, 1.91, -1.72], ["Te", 0.84, -1.87, 1.78], ["Te", 0.84, 1.88, 1.77], ["As", 1.54, -2.12, -2.86], ["As", 1.54, 2.13, -2.86], ["As", -1.64, -2.0, 2.95], ["As", -1.64, 2.01, 2.95], ["As", -0.05, -4.03, 0.16], ["As", -0.05, 4.04, 0.16], ["As", -2.49, 0.01, -4.18], ["Te", -2.58, -4.01, 1.18], ["Te", -2.58, 4.02, 1.18], ["Te", 2.62, -4.0, -1.24]]}}}, "notes": {"on all the methods": ["Charges from +2 to −1 were calculated, in a supercell of 50 atoms whose images lie 10.0 Å apart. There, at one mean-value k-point, away from Γ, VASP relaxed 68 defect structures with PBEsol, and then, with r²SCAN+rVV10, the best at each charge that the defect held. A relaxation stops, often at its first step in the second functional, once it is predicted to gain under 4 meV more in the first or 8 meV in the second (16 after its first step), and that gain is counted. One that runs out of steps may have up to 50 meV left. The size correction (after Kumagai and Oba) uses a static permittivity of 21 to 140 by axis. Of the structures in PBEsol, 12 began from random distortions on the reported site, at a charge of 0. Where PBEsol left other forms near the best there, the lowest few were relaxed in r²SCAN+rVV10 too. That stage found no clearly lower state that is counted. Since the first supercell's size can decide between close structures, one more of them, at a charge of 0, was relaxed in r²SCAN+rVV10 in a larger one too. No clearly lower state came of that. Each of two sites of As had its own search through the charges. The numbers here are for the site As2, on which the defect costs least in r²SCAN+rVV10, to within 0.1 eV, in mid-gap.", "The levels on the other site are only for information, and are from r²SCAN+rVV10's energies in the first supercell, counted from HSE06's valence-band top. On As1 it costs 1.04 eV more in mid-gap, and has no level in the gap.", "An electron that might trap itself beside it wasn't sought.", "Only the nearest neighbours are listed, so longer bonds may be left out.", "An element's sites are numbered in the order in which the structure lists them.", "Every value leaves out spin–orbit coupling, which in r²SCAN+rVV10 narrows the host's gap by 0.14 eV (26%).", "The host was relaxed with its symmetry kept. On a coarser k-mesh that both codes took, VASP's gap with the supercell's PAW files differs from our DFT code's in HSE06 by −0.042 eV (−5.5%), and in DD-RSH-CAM by −0.019 eV (−3.1%). The conduction-band bottom is set by our DFT code's gap, so depths below it from VASP's cells would change by as much against VASP's own.", "DD-RSH-CAM's share of exact exchange comes from the electronic permittivity in r²SCAN, and wasn't made self-consistent. Fitted to the screening in the random-phase approximation on r²SCAN's bands, its inverse range is 1.20 Å⁻¹.", "The search can still miss a lower structure. In 91 settled defects of a random sample, twelve further random starting structures at each charge that they held lowered the least energy at some Fermi level by over 0.1 eV in 11, in r²SCAN's first supercell. The median of those falls was 0.4 eV (17% of the gap), and the largest 1.9 eV. Counting unstable charges too, 27 of 424 states fell by over 0.1 eV. This record's values include no such further random structures.", "To scale any error here, 0.1 eV is 13% of this crystal's gap in HSE06. The tests and other runs of ours that the methods' notes cite mostly used earlier builds of the programs."], "on r²SCAN+rVV10": ["Aligned by the mean electrostatic potential, HSE06's valence-band top lies 0.15 eV below r²SCAN+rVV10's, and its conduction-band bottom 0.09 eV above r²SCAN+rVV10's, whose gap is 0.52 eV with the supercell's settings. Unless it is said below, a deep level stays put while those edges move, so its depth changes by that edge's shift.", "With r²SCAN+rVV10, VASP also relaxed the states that are stable or nearly so in a larger supercell, of 100 atoms whose images lie 14.6 Å apart, and corrected them likewise. That changed their energies by +0.20 eV at 0. In that cell they and the perfect crystal were last relaxed with four k-points in place of one, which by itself changed their energies by up to 0.01 eV. The results include those changes, while the structures are the first cell's. Any other charge takes the change of the nearest one that was repeated. Counting from the valence-band top, the first cell alone gave no level in the gap. A still larger cell might move the formation energy by up to as much again, either way.", "The defect is neutral at every Fermi level, with no level in the gap.", "Where Rh has a partly filled d or f shell, its levels are less sure, since r²SCAN misplaces such a shell. The search stops at a charge of −1, though the defect may have room for more electrons. So a level may be missing, and the formation energy too high where the Fermi level is high. Runs beyond it were made, but some didn't settle or moved atoms too far out for this cell.", "These numbers aren't settled, and are only for information. In mid-gap the formation energy came out at 0.71 eV.", "The chemical potentials rest on energies at 0 K in r²SCAN+rVV10, by our DFT code, of the elements, the host and any competing phases, each relaxed within its symmetry and searched for lower magnetic states in small cells. Those phases were picked from lists of known and predicted crystals by earlier calculations and learned potentials' estimates, so one may have been missed. Unmeasured cells that seem to be only the host with a little of the guest weren't counted."], "on HSE06": ["Our DFT code then relaxed the perfect cell and one of the defect's structures in HSE06, on the same lattice but without dispersion forces. The perfect cell's atoms moved by up to 0.03 Å, which gained 0.08 eV, and the defect's structures were given the same moves beforehand. The valence-band top and the gap of 0.73 eV are HSE06's by our DFT code for the crystal's own cell, whose atoms were relaxed likewise, but on a k-mesh and with its symmetry kept. That narrowed the gap by 0.03 eV.", "At each structure's end our DFT code searched for a lower electronic state, with the net spin free. The atoms were held in that search, so it can miss a state that is lower only once they have moved. For the states that count it found none more than 0.03 eV lower.", "With r²SCAN+rVV10, VASP also relaxed the states that are stable or nearly so in a larger supercell, of 100 atoms whose images lie 14.6 Å apart, and corrected them likewise. That changed their energies by +0.20 eV at 0. In that cell they and the perfect crystal were last relaxed with four k-points in place of one, which by itself changed their energies by up to 0.01 eV. HSE06 wasn't run in that cell, and its energies at those charges are given the same changes. Any other charge takes the change of the nearest one that was repeated.", "The defect is neutral at every Fermi level, with no level found in the gap. No positive state was found to be stable in the gap. No negative state was found to be stable in the gap.", "Counting from the valence-band top, the study from r²SCAN+rVV10's energies, in HSE06's gap of 0.76 eV on r²SCAN's structure, has no level in the gap.", "The defect's own relaxation in HSE06 gained 0.03 eV at 0.", "Where Rh has a partly filled d or f shell, its levels are less sure, since its starting structures and spins come from semilocal functionals, and a hybrid too can misplace such a shell. The search stops at a charge of −1, though the defect may have room for more electrons. So a level may be missing where the Fermi level is high. Runs beyond it were made, but some didn't settle or moved atoms too far out for this cell."], "on DD-RSH-CAM": ["Our DFT code then relaxed the perfect cell and one of the defect's structures in DD-RSH-CAM, on the same lattice but without dispersion forces. The perfect cell's atoms moved by up to 0.02 Å, which gained 0.01 eV, and the defect's structures were given the same moves beforehand. The valence-band top and the gap of 0.60 eV are DD-RSH-CAM's by our DFT code for the crystal's own cell, whose atoms were relaxed likewise, but on a k-mesh and with its symmetry kept. That hardly changed the gap. DD-RSH-CAM's share of exact exchange falls from 100% at short range to 3% at long range, which is the inverse of the crystal's electronic permittivity, and is half way between at 0.4 Å.", "At each structure's end our DFT code searched for a lower electronic state, with the net spin free. The atoms were held in that search, so it can miss a state that is lower only once they have moved. For the states that count it found none more than 0.03 eV lower.", "With r²SCAN+rVV10, VASP also relaxed the states that are stable or nearly so in a larger supercell, of 100 atoms whose images lie 14.6 Å apart, and corrected them likewise. That changed their energies by +0.20 eV at 0. In that cell they and the perfect crystal were last relaxed with four k-points in place of one, which by itself changed their energies by up to 0.01 eV. DD-RSH-CAM wasn't run in that cell, and its energies at those charges are given the same changes. Any other charge takes the change of the nearest one that was repeated.", "The defect is neutral at every Fermi level, with no level found in the gap. No positive state was found to be stable in the gap. No negative state was found to be stable in the gap.", "Counting from the valence-band top, the study from r²SCAN+rVV10's energies, in HSE06's gap of 0.8 eV, has no level in the gap.", "The defect's own relaxation in DD-RSH-CAM gained 0.04 eV at 0.", "Where Rh has a partly filled d or f shell, its levels are less sure, since its starting structures and spins come from semilocal functionals, and a hybrid too can misplace such a shell. The search stops at a charge of −1, though the defect may have room for more electrons. So a level may be missing where the Fermi level is high. Runs beyond it were made, but some didn't settle or moved atoms too far out for this cell."]}, "run_times": ["HSE06 single point, with a search for lower states, in our DFT code (50 atoms): 330 s on 8 vCPUs (AMD EPYC).", "HSE06 relaxation, with a search for lower states, in our DFT code, 2 runs (50 atoms): 278 to 1,209 s each on 8 vCPUs (AMD EPYC, Intel Xeon).", "HSE06 band edges of the host in our DFT code, 2 runs (10 atoms): 65 to 84 s each on 16 vCPUs (Intel Xeon).", "HSE06 relaxation of the host's own cell in our DFT code (10 atoms): 131 s on 8 vCPUs (Intel Xeon).", "DD-RSH-CAM single point, with a search for lower states, in our DFT code (50 atoms): 473 s on 8 vCPUs (Intel Xeon).", "DD-RSH-CAM relaxation, with a search for lower states, in our DFT code, 2 runs (50 atoms): 729 to 735 s each on 8 vCPUs (Intel Xeon).", "DD-RSH-CAM band edges of the host in our DFT code, 2 runs (10 atoms): 95 to 161 s each on 16 vCPUs (Intel Xeon).", "DD-RSH-CAM relaxation of the host's own cell in our DFT code (10 atoms): 118 s on 8 vCPUs (Intel Xeon).", "HSE06 single point of a reference in our DFT code, 2 runs (1 to 2 atoms): 16 to 110 s each on 8 vCPUs (AMD EPYC, Intel Xeon).", "r²SCAN+rVV10 single point, with a search for lower states, in our DFT code, 2 runs (50 atoms): 97 to 175 s each on 8 vCPUs (Intel Xeon).", "r²SCAN+rVV10 single point of a reference in our DFT code, 2 runs (1 to 2 atoms): 3 to 7 s each on 8 vCPUs (AMD EPYC, Intel Xeon)."]}